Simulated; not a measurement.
{"formula": "Bi2Si3O9", "space_group": "P6_3/m", "property": "point defect", "of": {"defect": "P on Si's site"}, "method": {"name": "HSE06 supercell at one k-point, with the atoms held where r²SCAN left them after a search in PBEsol, and corrected for its size", "program": "VASP 6.6.1, with our DFT code for the band gap and the permittivities, and pydefect 0.10.1 for the correction", "known_error": "Twenty donors' levels were 0.13 eV from measured ones on average, but the eight deeper than 0.1 eV were 0.3 off and the worst 1.2."}, "notes": ["Charges from +1 to −1 were calculated, in a supercell of 84 atoms whose images lie 9.5 Å apart. There, at one mean-value k-point, away from Γ, VASP relaxed eleven defect structures with PBEsol, and then, with r²SCAN, the best at each charge that the defect held. A relaxation stops, often at its first step in the second functional, once it is predicted to gain under 4 meV more in the first or 8 meV in the second, and that gain is counted. One that runs out of steps may have up to 50 meV left. The size correction (after Kumagai and Oba) uses a static permittivity of 7.3 to 11.1 by axis.", "Only the nearest neighbours are listed, so longer bonds may be left out.", "The remaining notes are on the crystal's structure and ground state.", "With spin–orbit coupling a gap in r²SCAN is usually too narrow, so it needn't be nearer the real one than the gap without."], "caution": "Some of these results are doubtful; see the notes after them.", "values": {"host_band_gap_eV": 5.09, "stable_charges": [1, 0, -1], "transition_levels": [{"charges": "+1/0", "above_valence_band_eV": 4.42, "below_conduction_band_eV": 0.67}, {"charges": "0/-1", "above_valence_band_eV": 4.61, "below_conduction_band_eV": 0.48}]}, "structure": {"cell": {"a": 6.844, "c": 9.51}, "sites": [["Bi", "4f", "1/3", "2/3", 0.0252], ["Si", "6h", 0.2793, 0.0653, 0.25], ["O", "6h", 0.0565, 0.8102, 0.25], ["O", "12i", 0.0787, 0.6632, 0.6086]], "relaxed_in": "r²SCAN", "starting_structure": "a calculated one from the Materials Project"}, "ground_state": {"method": "r²SCAN", "program": "our DFT code", "energy_above_hull_meV_per_atom": 3, "magnetic_order": "none"}, "notes_on_the_results": {"notes": ["VASP then ran HSE06 on four of the defect's structures and on the perfect cell, with the atoms held. Those are the states that were stable in r²SCAN or might become so, and the hybrid hasn't tested any other charge. The valence-band top is the perfect cell's highest level, moved by r²SCAN's step from its k-point to the true top, and the gap of 5.1 eV is HSE06's by our DFT code. These values leave out spin–orbit coupling, which narrows the ground state's gap by 0.31 eV.", "As the Fermi level rises through the gap, the defect's charge goes from +1 to 0, then −1. (+1/0) lies 4.42 eV above the valence-band top and 0.67 eV below the conduction-band bottom. (0/−1) lies 4.61 eV above the valence-band top and 0.48 eV below the conduction-band bottom.", "Counting from the valence-band top, the study from r²SCAN's energies, in the same gap, has (+1/0) at 3.94 eV; (0/−1) unsettled at 4.99 eV. That study's energy at a charge of 0 isn't plain r²SCAN's, whose self-interaction tends to spread a carrier. The trapped electron's energy is taken from its orbital, as calculated in the same structure without that carrier.", "At a charge of +1, it has 4 O at 1.51 to 1.57 Å, where Si had 4 O at 1.61 to 1.65 Å. At a charge of 0, with one unpaired electron and 69% of the atoms' spin on one Bi, it has 4 O at 1.49 to 1.57 Å, where Si had 4 O at 1.61 to 1.65 Å. At a charge of −1, it has 4 O at 1.50 to 1.58 Å, where Si had 4 O at 1.61 to 1.65 Å.", "With self-interaction taken out, the study in r²SCAN traps an electron 1.15 eV from the conduction-band bottom, at a charge of 0. Methods can differ by half an eV or more on such a carrier, even on one structure.", "At a charge of +1 at least one starting structure didn't settle, or rearranged the whole cell, and is left out.", "The charge 0 is stable by only 0.10 eV, which is within this method's error, so it may not be stable at all. In the study in r²SCAN, the last electron at a charge of −1 is bound hardly more deeply, if at all, than one that traps itself in the perfect crystal, which gains 0.46 eV with its self-interaction avoided. So it may belong or pass to the host, and that charge may not be stable. In such a compound of Bi, HSE06's gap may be too wide as well as too narrow, and the levels' depths err with it.", "The remaining notes are on the crystal's structure and ground state.", "Without spin–orbit coupling, a wide gap in r²SCAN of an oxide of Bi is typically within about 10% of the measured edge of absorption."]}, "run_times": {"this_property": ["Our DFT code, r²SCAN single point (28 atoms, 48 k-points): 11 s on 4 vCPUs (AMD EPYC).", "Our DFT code, r²SCAN single point (28 atoms, 144 k-points): 8 s on 16 vCPUs (AMD EPYC).", "Our DFT code, HSE06 single point (28 atoms, 18 k-points): 41 s on 16 vCPUs (AMD EPYC).", "Our DFT code, r²SCAN single point with band energies (28 atoms, 75 k-points, bands at 4 k-points): 20 s on 4 vCPUs (AMD EPYC).", "Our DFT code, r²SCAN DFPT Γ-point phonons, permittivity and Born charges with their ground state (28 atoms, 48 k-points, further k-points of its own for the field's response): 85 s on 16 vCPUs (Intel Xeon).", "pydefect, finite-size charge corrections, 19 runs: 2 to 4 s each on 4 vCPUs, summing to 45 s.", "Its runs, timed or not, include those on the perfect crystal, and the semilocal search for the defect's structures."]}}